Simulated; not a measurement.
{"formula": "NaSbS2", "space_group": "C2/c", "property": "relaxed structure and ground state", "method": {"name": "PBE", "program": "dft", "in_general": "The crystal is relaxed with density functional theory in a plane-wave PAW code, using PBE, a GGA functional, with spin. DFT starts from a learned potential's guess (PET-MAD or PET-OMat) where that lies near the starting structure, and from the starting structure too where the guess goes far. A few collinear magnetic orders are tried wherever a moment survives, and the relaxation keeps the starting symmetry unless such an order lowers it. All this is at 0 K, for perfectly ordered crystals, without zero-point energy, spin–orbit coupling, a Hubbard U or long-range dispersion forces.", "caveats": ["It was published in P-1, but has C2/c within 0.1 Å."]}, "values": {"volume_Å3_per_atom": 24.89, "density_g_per_cm3": 3.48, "formation_energy_eV_per_atom": -0.694, "band_gap_eV": 0.92, "least_direct_gap_eV": 1.03, "magnetic_order": "none"}, "structure": {"cell": {"a": 8.247, "b": 8.408, "c": 6.913, "beta": 123.82}, "sites": [["Na", "4e", 0, 0.1333, 0.25], ["Sb", "4e", 0, 0.5986, 0.25], ["S", "8f", 0.2225, 0.4077, 0.2362]], "relaxed_in": "PBE", "starting_structure": "a measured one from the Crystallography Open Database", "before_relaxation": {"space_group": "P-1", "cell": {"a": 5.825, "b": 5.828, "c": 6.833, "alpha": 113.46, "beta": 113.48, "gamma": 90.07}, "sites": [["Na", "2i", 0.1338, 0.3684, 0.2495], ["Sb", "2i", 0.3972, 0.1027, 0.75], ["S", "2i", 0.1907, 0.8681, 0.2594], ["S", "2i", 0.3681, 0.6909, 0.7601]]}}, "measured": ["Measured at an unlisted temperature, in space group P-1: a = 5.825 Å, b = 5.828 Å, c = 6.833 Å, α = 113.46°, β = 113.48° and γ = 90.07° (Zhurnal Strukturnoi Khimii 20, 148, 1979; COD 1530128). The relaxed volume is 3.9% larger. The relaxed crystal is more symmetric than the measured one: its cell's shape differs by strains of up to 1.1%, and its atoms are displaced by up to 0.05 Å."], "notes_on_the_results": {"notes": ["Relaxed NaSbS₂: space group C2/c, 8 atoms in the primitive cell, 24.89 Å³ per atom, 3.48 g/cm³", "The crystal began in space group P-1 with 8 atoms in the primitive cell, and ended within 0.03 Å of this higher symmetry.", "Neighbours: Na has 6 S (2 at 2.93, 2 at 2.98 and 2 at 2.99 Å) [NaS₆ octahedron, angles 79 to 99°]. Sb has 4 S (2 at 2.48 and 2 at 2.79 Å, the nearest two 99° apart) [SbS₄, with angles of 87, 92, 99 and 178°]. S has 2 Sb at 2.48 and 2.79 Å and 3 Na (1 at 2.93, 1 at 2.98 and 1 at 2.99 Å). The shortest Sb–Sb distance is 3.83 Å and Na–Sb 3.91 Å.", "Formation energy: −0.694 eV per atom, from bcc Na (space group Im-3m), rhombohedral Sb (space group R-3m) and orthorhombic S₈ (space group Fddd).", "Magnetism: no moments survive from a start with parallel spins.", "Band gap (PBE): 0.92 eV, indirect, from the zone-boundary point k = (0, 1, 0) to a point near k = (0.97, 0.01, −0.55). The least direct gap is 1.03 eV, at the zone-boundary point k = (0, 1, 0). Here k is in the reciprocal axes of the conventional cell."]}, "run_times": {"this_calculation": ["PBE single point (8 atoms, 4×4×4 k-mesh, spin-polarised): 36 s on 4 vCPUs (Intel Xeon).", "PBE relaxation, 2 runs (8 atoms): 16 s (100 k-points, 10 steps) and 20 s (240 k-points, 7 steps) on 16 vCPUs (AMD EPYC).", "PBE single point with band energies, 6 runs (8 atoms, 4×4×4 k-mesh): from 5 s (bands at 18 k-points) to 29 s (bands at 198 k-points) on 4 vCPUs, summing to 74 s.", "Together these used 17 vCPU-minutes."]}}